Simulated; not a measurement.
{"material": "CuZn(110) on SrO(001) (rock salt structure)", "family": "metal films on oxides and halides", "design": {"metal": "CuZn(110)", "substrate": "SrO(001)"}, "interface": "CuZn(110) on SrO(001) (rock salt structure)", "metal_structure": "caesium chloride", "model": "A clean film on a clean face, at 0 K. It is strained to a common cell with at least six of its atoms to a layer, and never to a smaller one or a multiple of that, even where the two lattices match, so it usually meets the face at many different sites. The work of adhesion is the work to part them, or twice the metal's surface energy if that is less. The contact angle follows from it by the Young–Dupré equation.", "method": "r²SCAN+rVV10 with PAW at 450 eV, in the DFT code. The learned potential PET-MAD searched for the face's reconstruction and the film's placing, and DFT relaxed the lowest that it found, with the ceramic's lower half held and the film's outer layers rigid. There is no dipole correction. Each material's crystal and surface energy, and an insulator's band edges, were calculated once beforehand, and aren't among this design's timed runs.", "check_against_measurements": {"summary": "The work of adhesion was compared with published wetting, mostly read at second hand (Harding 1970, Ogino 1973, Li 1992, Gladkikh 2015, and others). Nearly all is of liquid drops, whose works were divided by 0.78, the median ratio of the liquids' measured tensions to the calculated surface energies. On 46 pairs, changes were 0.73 J/m² off, against 0.84 for predicting none, but changes of substrate alone were no better than predicting none, and Fe, Co and Ni on silica came out about 1 J/m² too low. So the least change is supported only for a change of metal. A single contact angle, fitted to all pairs, does better, at 0.60. Pairs that reacted in the laboratory were left out, though some are allowed here, such as Ti on MgO. The angle was not scored, and the height and the barrier are unchecked. Three pairs that were found later, on Y₂O₃ and BaTiO₃, were missed by 0.4 to 0.6 J/m², and leave those figures nearly as they are. Only 16 of the listed crystals were compared, so the rest are unchecked, as are films of Sb, Bi and compounds.", "properties": {"work of adhesion": {"bar": "missed, with an error in a change of 0.73 J/m² where at most 0.45 was allowed, and 73% of signs right where 80% were needed", "least_change_taken_as_resolved": "0.8 J/m²"}}, "failed": {"a work of adhesion's change between two substrates": "an error in a change of 0.68 J/m², against a bar of 0.45 and 0.60 for predicting no change"}}, "warnings": ["The film is perfectly ordered, and none of its elements is let gather at a face. Its contact angle is only formal."], "work_of_adhesion_J_per_m2": 0.81, "work_to_part_J_per_m2": 0.81, "work_to_part_before_sides_relax_J_per_m2": 1.27, "work_to_part_by_PET_MAD_J_per_m2": 0.56, "given_back_as_sides_relax_J_per_m2": {"film": 0.31, "ceramic": 0.15}, "contact_angle_degrees": 120, "metal_surface_energy_J_per_m2": 1.61, "ceramic_surface_energy_mean_of_both_faces_J_per_m2": 0.76, "first_layer_above_highest_ceramic_atom_angstrom": 2.8, "first_layer_to_nearest_ceramic_atom": {"Cu–O": {"least_angstrom": 1.99, "mean_angstrom": 3.52, "film_atoms": 9, "film_atoms_near_the_least": 1, "near_means_within_angstrom": 0.35}, "Cu–Sr": {"least_angstrom": 3.17, "mean_angstrom": 3.44, "film_atoms": 9, "film_atoms_near_the_least": 6, "near_means_within_angstrom": 0.35}, "Zn–O": {"least_angstrom": 1.99, "mean_angstrom": 3.28, "film_atoms": 9, "film_atoms_near_the_least": 2, "near_means_within_angstrom": 0.35}, "Zn–Sr": {"least_angstrom": 3.27, "mean_angstrom": 3.4, "film_atoms": 9, "film_atoms_near_the_least": 9, "near_means_within_angstrom": 0.35}}, "in_the_top_angstrom_of_a_cell_of_the_bare_face": "1 Sr and 1 O", "area_angstrom2": 105.7, "film_principal_strains": [0.0212, -0.0372], "angle_as_laid_between_film_shortest_in_plane_bond_and_face_shortest_repeat_degrees": 24.4, "k_mesh": [5, 2, 1], "electron_barrier_with_HSE06_edges_eV": 2.74, "ceramic_HSE06_gap_on_its_mesh_eV": 4.79, "barrier_range_over_the_middle_atoms_eV": 0.85, "barrier_definition": "The bulk's HSE06 conduction edge, lined up on the electrostatic potential at the slab's middle atoms, less the slab's r²SCAN+rVV10 Fermi level. The range is the span of those atoms' line-ups. That span is between single sites of a thin, relaxed slab, and isn't the mean's error. In 173 test designs the innermost atoms alone moved the mean by at most about 0.25 eV.", "bulk_HSE06_and_r2SCAN_edges_seconds_on_16_CPUs": 6, "crystals": ["CuZn is indexed in Pm-3m, with a = 2.906 Å, as DFT relaxed it. It started from the Crystallography Open Database's entry 9008814, which PET-MAD relaxed first."], "structure_relaxed_by_PET_MAD": {"cell_angstrom": [[3.635, 3.635, 0.0], [-14.539, 14.539, 0.0], [0.0, 0.0, 28.134]], "elements": ["O", "O", "O", "O", "O", "O", "O", "O", "Sr", "Sr", "Sr", "Sr", "Sr", "Sr", "Sr", "Sr", "O", "O", "O", "O", "O", "O", "O", "O", "Sr", "Sr", "Sr", "Sr", "Sr", "Sr", "Sr", "Sr", "O", "O", "O", "O", "O", "O", "O", "O", "Sr", "Sr", "Sr", "Sr", "Sr", "Sr", "Sr", "Sr", "O", "O", "O", "O", "O", "O", "O", "O", "Sr", "Sr", "Sr", "Sr", "Sr", "Sr", "Sr", "Sr", "Zn", "Zn", "Zn", "Zn", "Zn", "Zn", "Zn", "Zn", "Zn", "Cu", "Cu", "Cu", "Cu", "Cu", "Cu", "Cu", "Cu", "Cu", "Zn", "Zn", "Zn", "Zn", "Zn", "Zn", "Zn", "Zn", "Zn", "Cu", "Cu", "Cu", "Cu", "Cu", "Cu", "Cu", "Cu", "Cu", "Zn", "Zn", "Zn", "Zn", "Zn", "Zn", "Zn", "Zn", "Zn", "Cu", "Cu", "Cu", "Cu", "Cu", "Cu", "Cu", "Cu", "Cu", "Zn", "Zn", "Zn", "Zn", "Zn", "Zn", "Zn", "Zn", "Zn", "Cu", "Cu", "Cu", "Cu", "Cu", "Cu", "Cu", "Cu", "Cu"], "positions_angstrom": [[-9.087, 12.721, 5.555], [-9.087, 16.356, 5.555], [-5.452, 9.086, 5.555], [-5.452, 12.721, 5.555], [-1.817, 5.451, 5.555], [-1.817, 9.086, 5.555], [-12.722, 16.356, 5.555], [1.817, 5.451, 5.555], [-7.27, 14.538, 5.5], [-10.904, 14.538, 5.5], [-3.635, 10.904, 5.5], [-7.27, 10.904, 5.5], [-0.0, 7.269, 5.5], [-3.635, 7.269, 5.5], [-10.904, 18.173, 5.5], [-0.0, 3.634, 5.5], [-10.904, 10.904, 8.036], [-10.904, 14.539, 8.036], [-7.27, 7.27, 8.036], [-7.27, 10.904, 8.036], [-3.635, 3.635, 8.036], [-3.635, 7.27, 8.036], [-0.0, 0.0, 8.036], [0.0, 3.635, 8.036], [-9.087, 12.722, 8.036], [-12.722, 12.722, 8.036], [-5.452, 9.087, 8.036], [-9.087, 9.087, 8.036], [-1.817, 5.452, 8.036], [-5.452, 5.452, 8.036], [1.817, 1.817, 8.036], [-1.817, 1.817, 8.036], [-9.047, 12.719, 10.704], [-12.708, 12.722, 10.652], [-5.485, 9.12, 10.67], [-9.105, 9.135, 10.725], [-1.822, 5.438, 10.613], [-5.459, 5.445, 10.62], [1.813, 1.801, 10.657], [-1.786, 1.769, 10.646], [-10.886, 10.921, 10.656], [-10.918, 14.564, 10.608], [-7.242, 7.24, 10.644], [-7.24, 10.904, 10.682], [-3.642, 3.622, 10.614], [-3.625, 7.244, 10.618], [-0.032, 0.011, 10.635], [-0.022, 3.638, 10.63], [-10.87, 10.982, 13.365], [-10.912, 14.57, 13.011], [-7.266, 7.259, 13.076], [-7.268, 10.984, 13.398], [-3.641, 3.601, 13.036], [-3.627, 7.234, 13.047], [-14.544, 14.48, 13.393], [-0.0, 3.604, 13.051], [-9.149, 12.867, 13.256], [-12.74, 12.78, 13.222], [-5.342, 8.969, 13.308], [-8.96, 9.036, 13.28], [-1.824, 5.425, 13.239], [-5.422, 5.381, 13.25], [-12.791, 16.362, 13.257], [-1.893, 1.856, 13.29], [-11.617, 19.915, 16.48], [-8.731, 19.418, 16.432], [-10.816, 23.992, 16.417], [-16.406, 24.94, 16.41], [-13.628, 24.459, 16.412], [-15.569, 28.994, 16.292], [-21.763, 29.218, 15.373], [-18.216, 29.303, 15.388], [-20.596, 33.592, 16.385], [-9.83, 21.694, 16.332], [-11.012, 17.821, 15.404], [-12.634, 22.188, 16.457], [-14.564, 26.739, 16.477], [-15.435, 22.641, 16.46], [-17.451, 27.219, 16.513], [-19.64, 31.08, 16.456], [-20.194, 27.633, 16.481], [-22.213, 31.553, 16.409], [-11.181, 21.958, 18.478], [-8.289, 21.547, 18.337], [-14.026, 22.367, 18.513], [-16.034, 26.851, 18.519], [-13.202, 26.429, 18.526], [-18.892, 27.216, 18.542], [-20.869, 31.653, 18.522], [-18.096, 31.26, 18.471], [-23.826, 32.011, 18.308], [-10.141, 19.756, 18.544], [-21.959, 33.796, 18.564], [-13.015, 20.126, 18.55], [-15.018, 24.614, 18.524], [-12.212, 24.188, 18.526], [-17.856, 25.02, 18.491], [-19.908, 29.417, 18.392], [-17.113, 29.052, 18.401], [-22.676, 29.862, 18.441], [-11.599, 19.974, 20.579], [-8.772, 19.571, 20.579], [-10.791, 24.013, 20.579], [-16.445, 24.821, 20.579], [-13.618, 24.417, 20.579], [-15.638, 28.859, 20.579], [-21.292, 29.667, 20.579], [-18.464, 29.263, 20.579], [-20.484, 33.706, 20.579], [-9.782, 21.792, 20.579], [-10.589, 17.753, 20.579], [-12.608, 22.196, 20.579], [-14.628, 26.638, 20.579], [-15.436, 22.6, 20.579], [-17.455, 27.042, 20.579], [-19.474, 31.484, 20.579], [-20.282, 27.446, 20.579], [-22.301, 31.888, 20.579], [-11.195, 21.994, 22.634], [-8.368, 21.59, 22.634], [-14.022, 22.398, 22.634], [-16.041, 26.84, 22.634], [-13.214, 26.436, 22.634], [-18.868, 27.244, 22.634], [-20.888, 31.686, 22.634], [-18.061, 31.283, 22.634], [-23.715, 32.09, 22.634], [-10.185, 19.773, 22.634], [-21.897, 33.908, 22.634], [-13.012, 20.176, 22.634], [-15.032, 24.619, 22.634], [-12.205, 24.215, 22.634], [-17.859, 25.023, 22.634], [-19.878, 29.465, 22.634], [-17.051, 29.061, 22.634], [-22.705, 29.869, 22.634]]}, "structure_relaxed_by_DFT": {"cell_angstrom": [[3.635, 3.635, 0.0], [-14.539, 14.539, 0.0], [0.0, 0.0, 28.134]], "elements": ["O", "O", "O", "O", "O", "O", "O", "O", "Sr", "Sr", "Sr", "Sr", "Sr", "Sr", "Sr", "Sr", "O", "O", "O", "O", "O", "O", "O", "O", "Sr", "Sr", "Sr", "Sr", "Sr", "Sr", "Sr", "Sr", "O", "O", "O", "O", "O", "O", "O", "O", "Sr", "Sr", "Sr", "Sr", "Sr", "Sr", "Sr", "Sr", "O", "O", "O", "O", "O", "O", "O", "O", "Sr", "Sr", "Sr", "Sr", "Sr", "Sr", "Sr", "Sr", "Zn", "Zn", "Zn", "Zn", "Zn", "Zn", "Zn", "Zn", "Zn", "Cu", "Cu", "Cu", "Cu", "Cu", "Cu", "Cu", "Cu", "Cu", "Zn", "Zn", "Zn", "Zn", "Zn", "Zn", "Zn", "Zn", "Zn", "Cu", "Cu", "Cu", "Cu", "Cu", "Cu", "Cu", "Cu", "Cu", "Zn", "Zn", "Zn", "Zn", "Zn", "Zn", "Zn", "Zn", "Zn", "Cu", "Cu", "Cu", "Cu", "Cu", "Cu", "Cu", "Cu", "Cu", "Zn", "Zn", "Zn", "Zn", "Zn", "Zn", "Zn", "Zn", "Zn", "Cu", "Cu", "Cu", "Cu", "Cu", "Cu", "Cu", "Cu", "Cu"], "positions_angstrom": [[-9.087, 12.721, 5.555], [-9.087, 16.356, 5.555], [-5.452, 9.086, 5.555], [-5.452, 12.721, 5.555], [-1.817, 5.451, 5.555], [-1.817, 9.086, 5.555], [-12.722, 16.356, 5.555], [1.817, 5.451, 5.555], [-7.27, 14.538, 5.5], [-10.904, 14.538, 5.5], [-3.635, 10.904, 5.5], [-7.27, 10.904, 5.5], [-0.0, 7.269, 5.5], [-3.635, 7.269, 5.5], [-10.904, 18.173, 5.5], [-0.0, 3.634, 5.5], [-10.904, 10.904, 8.036], [-10.904, 14.539, 8.036], [-7.27, 7.27, 8.036], [-7.27, 10.904, 8.036], [-3.635, 3.635, 8.036], [-3.635, 7.27, 8.036], [0.0, 0.0, 8.036], [0.0, 3.635, 8.036], [-9.087, 12.722, 8.036], [-12.722, 12.722, 8.036], [-5.452, 9.087, 8.036], [-9.087, 9.087, 8.036], [-1.817, 5.452, 8.036], [-5.452, 5.452, 8.036], [1.817, 1.817, 8.036], [-1.817, 1.817, 8.036], [-9.051, 12.723, 10.701], [-12.717, 12.726, 10.659], [-5.487, 9.114, 10.679], [-9.107, 9.136, 10.721], [-1.826, 5.438, 10.621], [-5.461, 5.444, 10.629], [1.809, 1.802, 10.663], [-1.785, 1.769, 10.657], [-10.889, 10.924, 10.628], [-10.918, 14.563, 10.589], [-7.242, 7.238, 10.628], [-7.239, 10.902, 10.654], [-3.646, 3.626, 10.596], [-3.627, 7.246, 10.6], [-0.031, 0.008, 10.607], [-0.025, 3.644, 10.609], [-10.876, 10.993, 13.353], [-10.918, 14.561, 12.992], [-7.288, 7.252, 13.073], [-7.273, 10.987, 13.374], [-3.649, 3.598, 13.028], [-3.63, 7.235, 13.032], [-14.547, 14.471, 13.43], [0.005, 3.61, 13.03], [-9.143, 12.863, 13.218], [-12.741, 12.774, 13.188], [-5.346, 8.968, 13.268], [-8.972, 9.047, 13.238], [-1.83, 5.424, 13.2], [-5.424, 5.382, 13.215], [-12.794, 16.356, 13.214], [-1.898, 1.863, 13.238], [-11.649, 19.952, 16.451], [-8.761, 19.436, 16.414], [-10.79, 24.046, 16.352], [-16.405, 24.948, 16.38], [-13.624, 24.516, 16.37], [-15.524, 29.05, 16.214], [-21.758, 29.239, 15.359], [-18.199, 29.293, 15.359], [-20.566, 33.577, 16.378], [-9.867, 21.726, 16.305], [-11.038, 17.837, 15.403], [-12.615, 22.253, 16.441], [-14.6, 26.779, 16.486], [-15.396, 22.681, 16.448], [-17.393, 27.251, 16.497], [-19.627, 31.062, 16.431], [-20.182, 27.663, 16.464], [-22.185, 31.579, 16.418], [-11.179, 21.952, 18.456], [-8.27, 21.556, 18.24], [-14.014, 22.376, 18.489], [-16.042, 26.857, 18.521], [-13.188, 26.438, 18.496], [-18.88, 27.232, 18.512], [-20.819, 31.685, 18.507], [-18.088, 31.277, 18.444], [-23.828, 32.013, 18.275], [-10.138, 19.762, 18.535], [-21.967, 33.799, 18.538], [-13.023, 20.124, 18.534], [-15.003, 24.627, 18.494], [-12.198, 24.188, 18.48], [-17.868, 25.025, 18.454], [-19.898, 29.429, 18.368], [-17.101, 29.08, 18.338], [-22.627, 29.897, 18.42], [-11.592, 19.97, 20.56], [-8.765, 19.566, 20.56], [-10.785, 24.008, 20.56], [-16.439, 24.816, 20.56], [-13.612, 24.412, 20.56], [-15.631, 28.855, 20.56], [-21.285, 29.662, 20.56], [-18.458, 29.258, 20.56], [-20.477, 33.701, 20.56], [-9.775, 21.787, 20.56], [-10.583, 17.748, 20.56], [-12.602, 22.191, 20.56], [-14.621, 26.633, 20.56], [-15.429, 22.595, 20.56], [-17.448, 27.037, 20.56], [-19.468, 31.48, 20.56], [-20.275, 27.441, 20.56], [-22.294, 31.884, 20.56], [-11.188, 21.989, 22.615], [-8.361, 21.585, 22.615], [-14.016, 22.393, 22.615], [-16.035, 26.835, 22.615], [-13.208, 26.432, 22.615], [-18.862, 27.239, 22.615], [-20.881, 31.682, 22.615], [-18.054, 31.278, 22.615], [-23.708, 32.086, 22.615], [-10.179, 19.768, 22.615], [-21.891, 33.903, 22.615], [-13.006, 20.172, 22.615], [-15.025, 24.614, 22.615], [-12.198, 24.21, 22.615], [-17.852, 25.018, 22.615], [-19.871, 29.46, 22.615], [-17.044, 29.057, 22.615], [-22.698, 29.864, 22.615]]}, "notes_on_the_results": {"warnings": ["The ceramic's top, from which the height is taken, is at its highest O, and 0.27 Å above the bare face's. Of the atoms in its outer 1 Å, 3 of 8 O have risen by 0.25 to 0.33 Å, 1 of 8 Sr has risen by 0.11 Å and 1 of 8 O has sunk by 0.11 Å. The rest have kept their heights within 0.1 Å."]}, "run_times": ["search of a film's placings with PET-MAD (136 atoms): 195 s on 16 vCPUs (AMD EPYC).", "r²SCAN+rVV10 relaxation of a slab, 5 runs (64 to 136 atoms): 75 to 1,253 s each on 16 vCPUs (AMD EPYC, Intel Xeon).", "r²SCAN+rVV10 levels of a slab (136 atoms): 220 s on 16 vCPUs (AMD EPYC)."]}